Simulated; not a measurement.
{"formula": "Ce3VO6", "space_group": "R-3", "property": "relaxed structure and formation energy", "method": {"name": "r²SCAN+U (U = 1 eV on Ce and 1 eV on V)", "program": "dft", "known_error": "On oxides and halides of Ce and uranium in our tests, it missed measured formation enthalpies by 0.04 eV per atom on average."}, "notes": ["A learned potential took the relaxation's first steps, and DFT finished it. No distortion of lower symmetry was looked for, except any that an order of spins or orbitals brings, so the crystal may be unstable against one.", "The hull is built from a list of measured and predicted phases of these elements, in the same method. Most of those were relaxed by a learned potential and then loosely by DFT, which in a few left the potential's cell as it was.", "The energies of the metals with a U, and of O₂, F₂ and Cl₂, each have a shift that is fitted to measured formation enthalpies.", "A label such as V1 counts that element's sites, in the structure's order.", "The formation energy is relative to Ce's fitted energy, V's fitted energy and O₂'s fitted energy.", "Our list of phases has no other structure of this formula, so none was compared.", "The electrons with a U may settle in several states, and this is the lowest that a search found in this cell. The moment on Ce is the spin alone, without the orbital moment, which opposes the spin and is usually larger.", "r²SCAN+U can choose the wrong magnetic order, or give one to a crystal that really has none."], "caution": "Some of these results are doubtful; see the notes after them.", "values": {"formation_energy_eV_per_atom": -3.45, "energy_above_hull_meV_per_atom": 71, "band_gap_eV": 0.0, "states_at_fermi_level_per_eV_per_atom": 0.7, "unenhanced_sommerfeld_coefficient_mJ_per_K2_per_mol_of_atoms": 1.65, "density_g_per_cm3": 6.24, "volume_Å3_per_atom": 15.1, "magnetic_order": "ferromagnetic", "kind_of_order_is_decided_in_this_method": false, "net_moment_μB_per_formula_unit": 5.0, "dimensions_of_bonding": 3, "is_polar": false, "nearest_neighbours_Å": {"V–O": 2.1, "Ce–O": 2.32}, "neighbours": {"Ce": "6 O at 2.32 to 2.44 Å [1 more O at 3.21 Å]", "V1": "6 O at 2.11 Å [VO₆ octahedron, angles 86 to 94°]", "V2": "6 O at 2.10 Å [VO₆ octahedron, angles 83 to 97°]", "O1": "1 V at 2.11 Å and 3 Ce (1 at 2.34 and 2 at 2.39 Å)", "O2": "1 V at 2.10 Å and 3 Ce (1 at 2.32 and 2 at 2.44 Å)"}, "shortest_distances_of_other_pairs_Å": {"Ce–V": 3.17, "Ce–Ce": 3.6}, "lowest_mixture_of_other_formulas": [{"formula": "Ce2O3", "space_group": "Ia-3", "share_of_atoms": 0.5, "formation_energy_eV_per_atom": -3.795, "structure_is_from": "the Materials Project"}, {"formula": "CeVO3", "space_group": "P2_1/c", "share_of_atoms": 0.5, "formation_energy_eV_per_atom": -3.247, "structure_is_from": "the Materials Project"}], "energy_above_that_mixture_meV_per_atom": 71}, "structure": {"cell": {"a": 9.953, "c": 10.561}, "sites": [["Ce", "18f", 0.0448, 0.2662, 0.1898], ["V", "3a", 0, 0, 0], ["V", "3b", 0, 0, 0.5], ["O", "18f", 0.0295, 0.192, 0.8926], ["O", "18f", 0.0356, 0.1981, 0.4007]], "relaxed_in": "r²SCAN+U (U = 1 eV on Ce and 1 eV on V)", "before_relaxation": {"source": "a calculated one from the Alexandria database", "space_group": "R-3", "cell": {"a": 9.932, "c": 10.86}, "sites": [["Ce", "18f", 0.0434, 0.265, 0.1966], ["V", "3a", 0, 0, 0], ["V", "3b", 0, 0, 0.5], ["O", "18f", 0.0292, 0.1897, 0.8855], ["O", "18f", 0.0337, 0.2139, 0.4021]]}}, "notes_on_the_results": {"notes": ["The states at the Fermi level are averaged over about 0.1 eV. Its bands overlap so little that this average may be what gives it most of them, so they and the Sommerfeld coefficient are only rough.", "Through its 6 O, Ce shares edges with 4 Ce and 2 V, and corners with 4 Ce (Ce–O–Ce 110 to 128°) and 2 V. Through its 6 O, each V shares edges with 6 Ce, and corners with 6 Ce.", "The relaxed crystal is itself among the listed phases, one from Alexandria.", "The magnetic order is undecided, since the lowest states are too close to rank with confidence.", "The V ions lie on a symmetry axis and, by a rough count from the net moment, may have their d level partly filled, and no run started from a Jahn–Teller distortion that alternates from ion to ion. So r²SCAN+U could have missed a gap that needs such a distortion, or an order of the orbitals or charges.", "Occupations of the f and d shells' natural orbitals, out of 1 for each spin, with U = 1 eV on Ce and 1 eV on V: Ce, majority 0.85, 0.06, 0.04, 0.03, 0.02, 0.01 × 2 and minority 0.03 × 2, 0.02 × 2, 0.01 × 2, 0.00; V1, majority 0.96, 0.83 × 2, 0.19 × 2 and minority 0.16 × 2, 0.05 × 3; V2, majority 0.99 × 2, 0.24 × 2, 0.14 and minority 0.20 × 2, 0.08, 0.07 × 2.", "Any gap is under 0.05 eV, as the valence and conduction bands touch or nearly do.", "The crystal comes out as a metal with its U, which suits insulators: a U favours moments, and an order of charges or orbitals that would open a gap can be missed."]}, "run_times": {"relaxation_and_ground_state": ["The learned potential PET-OMat, first guess at the structure, which DFT may not use (20 atoms): 8 s on 4 vCPUs (Intel Xeon).", "r²SCAN+U single point, 9 runs (20 atoms): from 27 s (3×3×3 k-mesh, spin-polarised, light settings) to 6.7 min (54 k-points, spin-polarised) on 4 vCPUs, summing to 22 min.", "r²SCAN+U single point, 2 runs (20 atoms, spin-polarised): 24 s (320 k-points) and 3.4 min (54 k-points) on one H100 GPU.", "r²SCAN+U single point, 36 runs (spin-polarised): from 18 s to 29 min (both of those: 20 atoms, 5×5×5 k-mesh, light settings) on 16 vCPUs, summing to 3.7 h.", "r²SCAN+U single point (40 atoms, 160 k-points, spin-polarised): 24 min on 32 vCPUs (Intel Xeon).", "r²SCAN+U search for the lowest filling of the orbitals, 2 runs (20 atoms, 3×3×3 k-mesh, spin-polarised, light settings): 37 to 54 s each on 4 vCPUs (Intel Xeon 6975P-C).", "r²SCAN+U single point, with its SCF unconverged, 2 runs (20 atoms, 54 k-points, spin-polarised): 9.2 to 9.3 min each on 4 vCPUs (Intel Xeon).", "r²SCAN+U relaxation (20 atoms, 128 k-points, spin-polarised, 12 steps): 5.2 min on 16 vCPUs (AMD EPYC).", "r²SCAN+U relaxation (40 atoms, 160 k-points, spin-polarised, 14 steps): 2.5 h on 32 vCPUs (Intel Xeon).", "r²SCAN+U single point with band energies, 2 runs (20 atoms, 320 k-points, spin-polarised): 87 s (bands at 156 k-points) and 2.3 min (bands at 44 k-points) on 16 vCPUs.", "Together these used 158 vCPU-hours and 3.8 min of an H100."]}}